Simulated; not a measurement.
{"formula": "Ca2Al2O5", "space_group": "Ima2", "property": "electronic permittivity and Born charges", "method": {"name": "HSE06 perturbation theory, with the ions held, on the structure from r²SCAN", "program": "dft", "known_error": "In our tests of HSE06 on 19 crystals without moments, the electronic permittivity was typically 2% from the measured one, and at worst 35% too low."}, "notes": ["The indices and the reflectance, at normal incidence, hold well below the gap and above the vibrations, and the polarisability is by Clausius and Mossotti's relation. A single permittivity is a mean over directions, and the single index and the reflectance follow from the mean electronic permittivity. The principal indices are listed lowest first, and the birefringence is their spread.", "Tensors have x along a and y in the plane of a and b, and a Born tensor is that of the atom at its site's listed position, with a row for each direction of the field. An element's sites are numbered in the structure's order.", "The structure's stability wasn't tested in HSE06.", "The remaining notes are on the crystal's structure and ground state.", "The measured crystal that matches it was made under high pressure, and may be only metastable at normal pressure.", "The gap in r²SCAN is typically 20 to 30% too narrow, by our tests."], "structure": {"cell": {"a": 14.376, "b": 5.403, "c": 5.227}, "sites": [["Ca", "8c", 0.1073, 0.0245, 0], ["Al", "4a", 0, 0, 0.4937], ["Al", "4b", 0.25, 0.5745, 0.043], ["O", "4b", 0.25, 0.6364, 0.3795], ["O", "8c", 0.0103, 0.7477, 0.2448], ["O", "8c", 0.1412, 0.0561, 0.4794]], "relaxed_in": "r²SCAN", "starting_structure": "a measured one from the Crystallography Open Database"}, "values": {"electronic_permittivity": 3.1, "refractive_index": 1.76, "principal_refractive_indices": [1.756, 1.76, 1.767], "birefringence": 0.01, "reflectance_below_the_gap": 0.076, "electronic_polarisability_Å3_per_formula_unit": 9.98, "electronic_permittivity_tensor": [[3.12, 0, 0], [0, 3.1, 0], [0, 0, 3.09]], "born_charges_e": [{"site": "Ca", "mean": 2.37, "tensor": [[2.27, -0.03, -0.06], [-0.05, 2.46, 0.02], [-0.05, 0.03, 2.37]]}, {"site": "Al1", "mean": 2.98, "tensor": [[2.92, 0.12, 0], [0.03, 3.07, 0], [0, 0, 2.96]]}, {"site": "Al2", "mean": 2.57, "tensor": [[2.91, 0, 0], [0, 2.31, -0.03], [0, -0.09, 2.49]]}, {"site": "O1", "mean": -2.0, "tensor": [[-2.03, 0, 0], [0, -1.85, -0.31], [0, -0.32, -2.13]]}, {"site": "O2", "mean": -2.12, "tensor": [[-1.75, 0, -0.01], [0, -2.35, -0.17], [0, -0.2, -2.25]]}, {"site": "O3", "mean": -2.03, "tensor": [[-2.42, 0.25, -0.08], [0.24, -1.88, 0.03], [-0.1, 0.03, -1.78]]}]}, "ground_state": {"method": "r²SCAN", "program": "dft", "energy_above_hull_meV_per_atom": 0, "magnetic_order": "none"}, "notes_on_the_results": {"notes": ["The field's k-mesh was a little too coarse. So the response is corrected by two thirds of the change that r²SCAN shows from that mesh to a converged one, since HSE06's electronic permittivity changed by about that share in our tests. Uncorrected, its mean is 3.09."]}, "run_times": {"this_property": ["HSE06 single point (18 atoms, 15 k-points): 13 s on 16 vCPUs (AMD EPYC).", "HSE06 DFPT permittivity and Born charges with their ground state (18 atoms, 15 k-points): 2.5 min on 16 vCPUs (AMD EPYC).", "r²SCAN DFPT permittivity and Born charges with their ground state (18 atoms, 15 k-points): 56 s on 4 vCPUs (AMD EPYC).", "r²SCAN DFPT permittivity and Born charges with their ground state (18 atoms, 72 k-points, 288-point k-mesh for the field's response in a reduced basis): 1.8 min on 16 vCPUs (AMD EPYC).", "Together these used 75 vCPU-minutes."]}}